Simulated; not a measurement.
{"formula": "K3PaSn2S6", "space_group": "C2/m", "property": "point defect", "of": {"defect": "K vacancy", "site": ["K", "4g", 0, 0.3246, 0]}, "method": {"name": "r²SCAN+rVV10 supercell at one k-point, searched from several starting structures in PBEsol, corrected for its size, and set against HSE06's band edges", "program": "VASP 6.6.1, with our DFT code for the band edges and the permittivity, and pydefect 0.10.1 for the correction"}, "notes": ["Only the nearest neighbours are listed, so longer bonds may be left out.", "The remaining notes are on the crystal's structure and ground state.", "Few compounds of Pa have been made, so a missing competing phase is likelier than usual.", "The gap in r²SCAN+rVV10 is typically 20 to 30% too narrow, by our tests.", "With spin–orbit coupling a gap in r²SCAN+rVV10 is usually too narrow, so it needn't be nearer the real one than the gap without."], "caution": "Some of these results are doubtful; see the notes after them.", "structure": {"cell": {"a": 7.24, "b": 12.52, "c": 7.479, "beta": 108.74}, "sites": [["K", "2a", 0, 0, 0], ["K", "4g", 0, 0.3246, 0], ["Pa", "2d", 0, 0.5, 0.5], ["Sn", "4h", 0, 0.1653, 0.5], ["S", "4i", 0.2609, 0, 0.7071], ["S", "8j", 0.2228, 0.3454, 0.7049]], "relaxed_in": "r²SCAN+rVV10", "starting_structure": "a calculated one from the Alexandria database"}, "values": {"host_band_gap_eV": 2.06, "stable_charges": [0, -1], "transition_levels": [{"charges": "0/-1", "above_valence_band_eV": 0.02, "below_conduction_band_eV": 2.04, "kind": "shallow acceptor"}], "formation_energy_with_fermi_level_at_valence_band_top_eV": {"+1": 1.21, "0": 0.88, "-1": 0.91}, "formation_energy_with_fermi_level_in_mid_gap_eV": -0.12, "growth_for_these_energies": {"favours_the_defect": "most", "chemical_potentials_from_elements_at_0_K_eV": {"K": -2.22}, "in_equilibrium_with": ["solid SnS from the Materials Project", "solid KPa₂S₅ (structure by analogy)", "solid K₂Sn₂S₅ from the Materials Project"]}, "opposite_growth": {"chemical_potentials_from_elements_at_0_K_eV": {"K": -1.78}, "in_equilibrium_with": ["elemental Sn", "solid K₃PaS₄ (structure by analogy)", "solid K₃SnS₃ (structure by analogy)"], "adds_to_formation_energy_eV": 0.43}}, "ground_state": {"method": "r²SCAN+rVV10", "program": "our DFT code", "energy_above_hull_meV_per_atom": 0, "magnetic_order": "none"}, "notes_on_the_results": {"notes": ["Charges from +1 to −1 were calculated, in a supercell of 48 atoms whose images lie 11.2 Å apart. There, at one mean-value k-point, away from Γ, VASP relaxed nine defect structures with PBEsol, and then, with r²SCAN+rVV10, the best at each charge that the defect held. A relaxation stops, often at its first step in the second functional, once it is predicted to gain under 4 meV more in the first or 8 meV in the second, and that gain is counted. One that runs out of steps may have up to 50 meV left. The size correction (after Kumagai and Oba) uses a static permittivity of 7 to 42 by axis. Of two sites it is on the one that is lowest at a charge of −1, by 0.02 eV in PBEsol. Its other charges were started only there, and on another site its levels may differ.", "Aligned by the mean electrostatic potential, HSE06's valence-band top lies 0.19 eV below r²SCAN+rVV10's, and its conduction-band bottom 0.59 eV above r²SCAN+rVV10's, whose gap is 1.28 eV with the supercell's settings. These values leave out spin–orbit coupling, which narrows the ground state's gap by 0.16 eV. Unless it is said below, a deep level stays put while those edges move, so its depth changes by that edge's shift.", "The level (0/−1) is shallow: no deeper state of its hole was found by a search that began in PBEsol, and a hydrogen-like model with a calculated band mass of 0.9 free-electron masses binds it by roughly 0.023 eV. No positive state was found to be stable in the gap (though the crossing (+1/−1) lies only 0.15 eV inside the valence band).", "At a charge of −1, its 6 nearest S (at first 3.14 to 3.25 Å away) move about 0.05 Å outwards.", "At a charge of +1 it or the atoms near it can rearrange, but the best such structure that was found misses being stable by 0.33 eV where it comes nearest: one S atom nearby moves 1.4 Å towards the site, and then has 1 S at 2.08 Å, while one other S atom moves 0.7 Å towards the site.", "Much of the conduction-band bottom lies on Pa, whose 5f levels r²SCAN+rVV10 misplaces, so the defect's levels are less sure than usual.", "With the Fermi level less than 1.15 eV below the conduction-band bottom its energy is below zero, so it would form until it had pushed the Fermi level back."], "on_the_method": {"known_error": "This sort of defect wasn't checked systematically, but donors' levels deeper than 0.1 eV were 0.4 eV from measured ones on average, and anion vacancies' 0.6 eV; formation energies were 0.5 eV off for Schottky and Frenkel pairs, nearly all in halides, and a like calculation of neutral oxygen vacancies was 0.8 eV off."}}, "run_times": {"this_property": ["Our DFT code, r²SCAN single point, 2 runs (12 atoms): 7 s (30 k-points) and 18 s (5×5×5 k-mesh) on 4 vCPUs (AMD EPYC).", "Our DFT code, r²SCAN single point with band energies, 2 runs (12 atoms, 30 k-points): 7 s (bands at 56 k-points) and 9 s (bands at 77 k-points) on 16 vCPUs (AMD EPYC).", "Our DFT code, r²SCAN single point with band energies (12 atoms, 63 k-points, bands at 4 k-points): 15 s on 4 vCPUs (AMD EPYC).", "Our DFT code, HSE06 single point with band energies (12 atoms, 60 k-points, bands at 4 k-points): 3.3 min on 16 vCPUs (Intel Xeon).", "Our DFT code, r²SCAN DFPT Γ-point phonons, permittivity and Born charges with their ground state (12 atoms, 84 k-points, 128-point k-mesh for the field's response in a reduced basis, 1,152-point k-mesh for the sum of the electric susceptibility): 14 min on 16 vCPUs (AMD EPYC).", "pydefect, finite-size charge corrections, 9 runs: 2 to 3 s each on 4 vCPUs (AMD EPYC), summing to 20 s.", "Its runs, timed or not, include those on the perfect crystal, and any on an element, but not those behind its hull of competing phases."]}}